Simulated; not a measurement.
{"formula": "CsHf2(AsO4)3", "space_group": "R-3c", "property": "Bader charges", "method": {"name": "r²SCAN, with Bader's analysis of the density", "program": "our DFT code", "known_error": "In our tests on over 100 crystals, our DFT code's and VASP's mean charges of an element differed by 0.01 e in the median, and by about 0.3 e at most, in perchlorates, where our DFT code's match a calculation with all the electrons."}, "notes": ["A Bader charge is not an oxidation state: in a salt it's usually smaller, and in an alloy it also counts how the atoms share the space.", "Our own script averages the atoms' charges, and gives any maximum of the density on a bond between two like atoms of a non-metal or metalloid to those atoms.", "The values leave out spin–orbit coupling.", "The remaining notes are on the crystal's structure and ground state.", "The gap in r²SCAN is typically 20 to 30% too narrow, by our tests."], "structure": {"cell": {"a": 8.869, "c": 25.742}, "sites": [["Cs", "6b", 0, 0, 0], ["Hf", "12c", 0, 0, 0.1514], ["As", "18e", 0.2763, 0, 0.25], ["O", "36f", 0.0317, 0.1993, 0.8964], ["O", "36f", 0.0751, 0.2136, 0.1995]], "relaxed_in": "r²SCAN", "starting_structure": "a calculated one from the Materials Cloud three-dimensional crystals database, as copied in the data set Massive Atomic Diversity"}, "values": {"mean_charges_e": {"Cs": 0.91, "Hf": 2.83, "As": 2.93, "O": -1.28}, "mean_basin_volumes_Å3": {"Cs": 35.8, "Hf": 10.0, "As": 7.5, "O": 17.1}}, "ground_state": {"method": "r²SCAN", "program": "our DFT code", "energy_above_hull_meV_per_atom": 0, "magnetic_order": "none"}, "notes_on_the_results": {"notes": ["The basins leave out 3% of the cell, where the density is under 0.001 electrons per bohr³."]}, "run_times": {"this_property": ["Our DFT code, r²SCAN single point with Bader charges (36 atoms, 108 k-points): 23 s on 16 vCPUs (AMD EPYC)."]}}